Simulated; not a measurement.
{"formula": "CaPtTeO6", "space_group": "P312", "property": "Bader charges", "method": {"name": "r²SCAN, with Bader's analysis of the density", "program": "our DFT code", "known_error": "In our tests on over 100 crystals, our DFT code's and VASP's mean charges of an element differed by 0.01 e in the median, and by about 0.3 e at most, in perchlorates, where our DFT code's match a calculation with all the electrons."}, "notes": ["A Bader charge is not an oxidation state: in a salt it's usually smaller, and in an alloy it also counts how the atoms share the space.", "Our own script averages the atoms' charges, and gives any maximum of the density on a bond between two like atoms of a non-metal or metalloid to those atoms.", "The values leave out spin–orbit coupling.", "The remaining notes are on the crystal's structure and ground state.", "In our tests on compounds of Rh, Ir, Pd, Pt or Au with oxygen or a halogen, the gap in r²SCAN was typically 30 to 50% narrower than HSE06's, which may itself be too wide."], "values": {"mean_charges_e": {"Ca": 1.68, "Pt": 1.65, "Te": 3.35, "O": -1.11}, "mean_basin_volumes_Å3": {"Ca": 12.3, "Pt": 12.7, "Te": 8.8, "O": 14.0}}, "structure": {"cell": {"a": 5.204, "c": 5.017}, "sites": [["Ca", "1a", 0, 0, 0], ["Pt", "1d", "1/3", "2/3", 0.5], ["Te", "1f", "2/3", "1/3", 0.5], ["O", "6l", 0.3677, 0.0099, 0.7133]], "relaxed_in": "r²SCAN", "starting_structure": "a calculated one, made by putting other elements into a structure from the Materials Project or the Crystallography Open Database and relaxing it with the learned potential PET-OMat"}, "ground_state": {"method": "r²SCAN", "program": "our DFT code", "energy_above_hull_meV_per_atom": 0, "magnetic_order": "none"}, "repeats": [{"of": "Bader's analysis", "report": ["The program critic2 divided VASP's r²SCAN density of our DFT code's structure among the atoms by Bader's method.", "Bader charges, in e, as each element's mean: Ca +1.68, Pt +1.62, Te +3.17 and O −1.08."]}], "run_times": {"this_property": ["Our DFT code, r²SCAN single point with Bader charges (9 atoms, 392 k-points): 15 s on 4 vCPUs (AMD EPYC)."]}}